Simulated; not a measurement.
{"formula": "CaGe4O9", "space_group": "C2", "property": "point defect", "of": {"defect": "Sb on Ge's site", "site": ["Ge", "2a", 0, 0.6865, 0]}, "method": {"name": "r²SCAN supercell at one k-point, searched from several starting structures in PBEsol, relaxed in VASP, given its energies by single points in our DFT code, corrected for its size, and set against HSE06's band edges", "program": "VASP 6.6.1 for the supercells' structures, with our DFT code for their energies, our DFT code for the band edges and the permittivity, and pydefect 0.10.1 for the correction", "known_error": "Twenty donors' levels were 0.15 eV from measured ones on average, but the seven deeper than 0.1 eV were 0.4 off and the worst 1.4; formation energies were 0.5 eV off for Schottky and Frenkel pairs, nearly all in halides, and a like calculation of neutral oxygen vacancies was 0.8 eV off. All those tests but the oxygen vacancies' had VASP's energies for the supercells, and not our DFT code's. The cells weren't relaxed again in our DFT code, which would usually change the energies only slightly."}, "notes": ["The remaining notes are on the crystal's structure and ground state.", "The gap in r²SCAN is typically 20 to 30% too narrow, by our tests."], "caution": "Some of these results are doubtful; see the notes after them.", "values": {"host_band_gap_eV": 5.17, "stable_charges": null, "transition_levels": [{"charges": "+1/0", "above_valence_band_eV": null, "below_conduction_band_eV": null}, {"charges": "0/-1", "above_valence_band_eV": null, "below_conduction_band_eV": null}], "formation_energy_with_fermi_level_at_valence_band_top_eV": {"+1": -3.05, "0": null, "-1": 6.07}, "formation_energy_with_fermi_level_in_mid_gap_eV": -0.47, "growth_for_these_energies": {"favours_the_defect": "most", "chemical_potentials_from_elements_at_0_K_eV": {"Sb": -0.34, "Ge": -1.23}, "in_equilibrium_with": ["the phases into which the crystal would decompose, in its place", "solid GeO₂ from the Materials Project", "solid CaGe₂O₅ from the Materials Project", "solid Sb₂O₃ from the Materials Project", "solid CaSb₂O₆ from the Materials Project"]}, "unpaired_electrons": {"+1": 0, "0": 1, "-1": 0}}, "structure": {"cell": {"a": 7.208, "b": 11.119, "c": 4.715, "beta": 116.13}, "sites": [["Ca", "2a", 0, 0, 0], ["Ge", "2a", 0, 0.6865, 0], ["Ge", "2b", 0, 0.5105, 0.5], ["Ge", "4c", 0.2249, 0.286, 0.3173], ["O", "2a", 0, 0.2295, 0], ["O", "4c", 0.1051, 0.8168, 0.8467], ["O", "4c", 0.1441, 0.5718, 0.8755], ["O", "4c", 0.2017, 0.4211, 0.4918], ["O", "4c", 0.2218, 0.6731, 0.4023]], "relaxed_in": "r²SCAN", "starting_structure": "a calculated one from the Open Quantum Materials Database"}, "ground_state": {"method": "r²SCAN", "program": "our DFT code", "energy_above_hull_meV_per_atom": 27, "magnetic_order": "none"}, "notes_on_the_results": {"notes": ["Charges from +1 to −1 were calculated, in a supercell of 70 atoms whose images lie 10.1 Å apart. There, at one mean-value k-point, away from Γ, VASP relaxed 14 defect structures with PBEsol, and then, with r²SCAN, the best at each charge that the defect held. A relaxation stops, often at its first step in the second functional, once it is predicted to gain under 4 meV more in the first or 8 meV in the second, and that gain is counted. One that runs out of steps may have up to 50 meV left. The size correction (after Kumagai and Oba) uses a static permittivity of 11.2 to 12.0 by axis. Of three sites it is on the one that is lowest at a charge of +1, by 0.25 and 0.75 eV in PBEsol. Its other charges were started only there, and on another site its levels may differ.", "Aligned by the mean electrostatic potential, HSE06's valence-band top lies 0.84 eV below r²SCAN's, and its conduction-band bottom 0.33 eV above r²SCAN's, whose gap is 4.00 eV with the supercell's settings. Unless it is said below, a deep level stays put while those edges move, so its depth changes by that edge's shift.", "The formation energies and levels are from single points in our DFT code with r²SCAN, at the same k-point, on the structures that VASP relaxed: the perfect cell's and the defect's at charges of +1, 0 and −1, and also as the trapped electron distorts it. The elements' energies are our DFT code's too, as the chemical potentials are. The structures, the spins, the orbitals that decide which states count and the relaxation that follows a capture are VASP's. So are r²SCAN's own gap and band edges above.", "At a charge of +1, it has 6 O at 1.96 to 1.99 Å, where Ge had 6 O at 1.87 to 1.92 Å. At a charge of −1, it has 5 O at 2.05 to 2.15 Å, where Ge had 6 O at 1.87 to 1.92 Å (of which 1 O is now 2.81 Å away), and lies 0.3 Å off the site, and one O atom has moved 1.1 Å away from the defect's site. At a charge of 0 the defect has the localised electron. 33% of its orbital is on one Sb, with 54% in all on six O nearby. The Sb's 6 bonds to O, of 1.96 to 1.99 Å, lengthen by between 0.08 and 0.17 Å.", "These energies put the crystal 27 meV per atom above its competing phases of other formulas, which is within the functional's error, so it is taken as level with them, which narrows the chemical potentials' range or fixes them.", "The following capture's numbers are only for information, and aren't settled, since the energy of one of its two charges isn't. At a charge of 0 the defect can capture a hole from the valence-band top, which frees 4.52 eV. The atoms then move, by 3.3 amu^½ Å in mass-weighted distance, and give 1.53 eV to phonons, so the emission peaks at 2.99 eV. Of that relaxation, 0.43 eV is the correction for the cell's size, mostly for the ions' polarisation beyond it. The motion and its forces are only those within the cell. By the forces that set off that motion, the phonons' mean energy is 70 meV, and so the Huang–Rhys factor is 22. That makes the band 0.77 eV wide at half its height in the cold, and 0.83 eV at 300 K. The two states' parabolas cross 1.5 eV up, which is the classical barrier to capture without light. Any error in HSE06's gap passes into these energies.", "At a charge of 0 the electron is loosely trapped. In our tests such ones came out up to 1.1 eV deeper than in HSE06, so that charge's energy and levels aren't settled.", "These numbers aren't settled, and are only for information. The charges that came out stable are +1, 0 and −1. With the Fermi level at the valence-band top, the formation energy came out at 1.47 eV at a charge of 0. A localised carrier's energy is from an orbital of the distorted cell without it, and moves with its band edge from r²SCAN to HSE06. Counted from the valence-band top, the runs put the level (+1/0) at 4.52 eV and the level (0/−1) at 4.60 eV.", "O₂ is taken as no richer than at 1000 K and 1 bar, and all else is at 0 K. With the Fermi level less than 3.05 eV above the valence-band top its energy is below zero, so it would form until it had pushed the Fermi level back.", "Only the nearest neighbours are listed, so longer bonds may be left out. HSE06 often makes so wide a gap too narrow, by a few tenths of an eV or, in the widest, by over 2 eV, so levels may lie further from one edge or both than is given, and one just inside the true gap may be missed. The edges' error also passes into the formation energies of charged states, and of those with a shallow or localised carrier."]}, "run_times": {"this_property": ["Our DFT code, r²SCAN single point, 6 runs: from 13 s (14 atoms, 60 k-points) to 64 s (70 atoms, 1 k-point, spin-polarised) on 4 vCPUs, summing to 4.3 min.", "Our DFT code, HSE06 single point with band energies (14 atoms, 36 k-points, bands at 3 k-points): 48 s on 16 vCPUs (AMD EPYC).", "Our DFT code, r²SCAN single point with band energies, 2 runs (14 atoms, 105 k-points): 20 s (bands at 4 k-points) and 33 s (bands at 15 k-points) on 4 vCPUs.", "Our DFT code, r²SCAN DFPT Γ-point phonons, permittivity and Born charges with their ground state (14 atoms, 60 k-points, further k-points of its own for the field's response): 36 s on 16 vCPUs (AMD EPYC).", "pydefect, finite-size charge corrections, 21 runs: 2 to 3 s each on 4 vCPUs (AMD EPYC), summing to 45 s.", "Its runs, timed or not, include those on the perfect crystal, and any on an element, but not those behind its hull of competing phases."]}}